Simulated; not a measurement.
{"formula": "Sr7Sn(BO3)6", "space_group": "R-3", "property": "band gap under pressure", "method": {"name": "r²SCAN, from cells of slightly less and more volume with the shape and atoms relaxed, at 0 K", "program": "dft", "known_error": "In our tests of r²SCAN on nine mostly stiff crystals without moments, the gap's dE/d ln V was on average 1.0 eV from the measured one and its dE/dP 7 meV per GPa, though a soft crystal's error per GPa can be many times that."}, "notes": ["The slopes leave out spin–orbit coupling, which can change them.", "The remaining notes are on the crystal's structure and ground state.", "The gap in r²SCAN is typically 20 to 30% too narrow, by our tests."], "structure": {"cell": {"a": 12.474, "c": 9.245}, "sites": [["Sr", "3a", 0, 0, 0], ["Sr", "18f", 0.0349, 0.4643, 0.3068], ["Sn", "3b", 0, 0, 0.5], ["B", "18f", 0.0561, 0.1953, 0.2453], ["O", "18f", 0.0047, 0.2609, 0.191], ["O", "18f", 0.0294, 0.1559, 0.3903], ["O", "18f", 0.0363, 0.8644, 0.1684]], "relaxed_in": "r²SCAN", "starting_structure": "a calculated one from the Materials Cloud three-dimensional crystals database, as copied in the data set Massive Atomic Diversity"}, "values": {"gap_slope_with_pressure_meV_per_GPa": 74.8, "gap_slope_with_log_volume_eV": -4.98, "least_direct_gap_slope_with_log_volume_eV": -4.94, "hydrostatic_bulk_modulus_GPa": 66.5}, "ground_state": {"method": "r²SCAN", "program": "dft", "energy_above_hull_meV_per_atom": 0, "band_gap_eV": 4.57, "band_gap_with_spin_orbit_eV": 4.58, "magnetic_order": "none"}, "notes_on_the_results": {"notes": ["With 2% less and more volume (steps of 0.02 in ln V), and the shape and atoms relaxed, the pressure changes by +1.45 and −1.21 GPa, which is a bulk modulus of 66.5 GPa. Each 1% of volume changes a by 0.42% and c by 0.16%.", "The r²SCAN gap changes by +100 meV when squeezed and by −99 meV when stretched, so dE/d ln V is −4.98 eV and dE/dP is 74.8 meV per GPa.", "The least direct gap changes by +100 meV when squeezed and by −98 meV when stretched, so its dE/d ln V is −4.94 eV and its dE/dP is 74.3 meV per GPa."]}, "run_times": {"this_property": ["r²SCAN relaxation in a fixed cell, 5 runs (32 atoms, 100 k-points): from 11 s (1 step) to 35 s (6 steps) on 16 vCPUs (AMD EPYC), summing to 2.0 min.", "r²SCAN single point with band energies, 3 runs (32 atoms, 3×3×3 k-mesh, bands at 30 k-points): 8 to 17 s each on 16 vCPUs (AMD EPYC), summing to 35 s.", "Together these used 41 vCPU-minutes."]}}